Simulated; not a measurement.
{"material": "Hf0.5Zr0.5O2 with Lu on 6.25% of the cation sites and compensating vacancies on 1.56% of the O sites, as a (111) film at 0% biaxial strain", "series": ["Hf0.5Zr0.5O2 with 2 X on cation sites and 1 anion vacancy, in a cell of 32 formula units, as a (111) film at 0% strain: the element X changes", "Fluorite oxides with 2 Lu on cation sites and 1 anion vacancy, in a cell of 32 formula units, as a (111) film at 0% strain: the host changes", "Hf0.5Zr0.5O2 with 2 Lu on cation sites and 1 anion vacancy, in a cell of 32 formula units, as a (111) film: the strain changes"], "method": "Plane-wave PAW DFT in our DFT code, with static nuclei, in a neutral periodic cell of 32 formula units, Hf15Zr15Lu2O63. Structures were searched with the learned potential PET-MAD, which also proposed the steps, and relaxed on r²SCAN+rVV10's forces at the k-point (¼, ¼, ¼). Values in r²SCAN, PBEsol and LDA are each relaxed again in that functional, on its own lattice, and HSE06's are single points on the r²SCAN+rVV10 structures. Energies, gaps and charges are taken on four k-points that include Γ, after a search for lower electronic states, which also tries spin in the main method, and in the others if the gap is narrow. A gap is between the last filled and the first empty level there, a defect's included. The smooth cutoff is centred at 570 eV, or 510 eV in HSE06. The film is a bulk cell with no surfaces, whose plane is held at this strain from the same composition's stress-free polar phase (positive is tensile). It can stretch and shear out of that plane. The polar phase's long axis is a, its polar and spacer layers alternate along b, and its polar axis is c. Space groups are those of the pure oxides. The starting state was tested for a plateau by relaxing its atoms further, towards 0.001 eV/Å, and then its cell if they moved, and any fall of over 0.5 meV per formula unit was kept. The reversed states and any minimum on a route weren't tested so. The cations are in one fixed quasi-random arrangement. Coordinations are Hoppe's effective ones, with their weighted bond lengths. The dopants' and vacancies' sites aren't searched again in the reversed state, so it can differ in energy. Uniform reversal is a climbing elastic band on which the rows of anions along c are held in step, as is the ions' net shift along a and b. The atoms are otherwise free. A barrier is its top over the starting state. That top wasn't tested for a second unstable direction, so a lower way may lie beside it. The polarisation is half the charge that a reversal moves along c, by Berry phases. Those phases, and the images' and the reversed state's energies, are at (¼, ¼, ¼). The steepest slope is the field along c at which the band's own path would run downhill throughout. Nothing is relaxed in a field, so it only estimates the intrinsic coercive field. Real films switch by nuclei and moving walls, at lower fields. The free path holds no atoms, and its barrier depends on the cell's size. It was searched with PET-MAD, on which its way between the saddles rests. The other methods have only the saddle that is highest in the main one.", "known_errors": ["The checks against measurements give mean differences, for r²SCAN+rVV10 unless another method is named. Our marks were set beforehand. A value's is in brackets, and changes between compositions or stresses have to be within 50% of their size, with 80% going the right way.", "The polarisation by the tetragonal route, against spontaneous ones inferred from Y-doped HfO2 films: 12% off on 3 values (mark 20%). This met our marks.", "That polarisation, against √3 times the remanent one of (111) HfO2 films with Ce, Y or Zr: 2.1 times as large on 5 values (mark 20%); the changes are 46% off; 2 of 2 go the right way. This missed our marks. A remanent value counts only the part of a film that is polar and switches.", "The steepest slope of a uniform reversal's energy against its polarisation, on the route where it's least, against the coercive fields along c of (111) HfO2 films with Ce, Y or Zr: 7.7 times as large on 5 values (mark 50%). This missed our marks. Films switch by nuclei and moving walls.", "Barriers have no measured values. Other dopants weren't checked, nor the effects of vacancies or strain.", "VASP's r²SCAN+rVV10 differs by 4% on 22 barriers (of 74 meV per formula unit on average).", "In undoped crystals, on 24 barriers (of 106 meV per formula unit on average), the differences from the RPA are 5% for r²SCAN+rVV10, 7% for r²SCAN, 5% for PBEsol, 9% for LDA and 12% for HSE06.", "The free path is searched twice, the second time harder, and the lower sound one is kept. ", "Our DFT code warns that the Berry phases' mesh is coarse, but 2×2×4 k-points changed 15 polarisations by 0.3% at most.", "Another quasi-random arrangement of the dopants changed 48 uniform barriers by 11% on average, and 37 meV per formula unit at most."], "doubts": ["Some of these results are doubtful; see the notes after them."], "starting_state": {"r²SCAN+rVV10": {"a_b_c_A": [5.25, 5.052, 5.093], "volume_per_cation_site_A3": 33.77, "by_element": {"Lu": {"coordination": 6.3, "bond_A": 2.217, "bader_charge_e": 2.21}, "Hf": {"coordination": 6.7, "bond_A": 2.131, "bader_charge_e": 2.73}, "Zr": {"coordination": 6.6, "bond_A": 2.142, "bader_charge_e": 2.69}, "O": {"coordination": 3.4, "bond_A": 2.139, "bader_charge_e": -1.36}}, "mean_anion_shifts_from_fluorite_A": {"tetragonal_along_a": 0.342, "polar_along_c": 0.272, "antipolar_along_c": 0.267}, "mean_stress_in_the_plane_GPa": 0.2}, "gap_eV": {"r²SCAN+rVV10": 3.79, "HSE06": 4.93}}, "uniform_reversal": {"by the tetragonal structure": {"motion": "The threefold oxygens go back through their fluorite sites, and the same layers end polar.", "barrier_meV_per_formula_unit": {"r²SCAN+rVV10": 47.7, "r²SCAN": 47.9, "PBEsol": 45.9, "LDA": 42.6, "HSE06": 46.8}, "polarisation_uC_per_cm2": {"r²SCAN+rVV10": 49.5, "r²SCAN": 47.8, "PBEsol": 50.1, "LDA": 51.9}, "steepest_slope_as_a_field_there_and_back_MV_per_cm": {"r²SCAN+rVV10": [11.0, 10.0], "r²SCAN": [11.3, 9.8], "PBEsol": [10.6, 9.8], "LDA": [10.1, 9.8]}, "reversed_state's_energy_meV_per_formula_unit": {"r²SCAN+rVV10": 10.8, "r²SCAN": 10.8, "PBEsol": 10.0, "LDA": 9.6}, "r²SCAN+rVV10": {"tetragonal_minimum": "yes", "polarisation_normal_to_the_film_uC_per_cm2": 28.8, "anions'_mean_travel_against_the_cations_A": 0.54, "effective_charge_of_an_anion_over_that_travel_e": -1.96, "images": {"charge_switched_uC_per_cm2": [0.0, 5.9, 12.2, 19.3, 27.8, 36.2, 46.4, 59.2, 71.3, 78.4, 85.3, 92.4, 98.9], "energy_meV_per_formula_unit": [0.0, 6.3, 20.1, 34.1, 39.9, 36.2, 31.6, 40.0, 47.6, 43.5, 32.0, 17.5, 10.8], "largest_force_left_eV_per_A": 0.07}}, "top": {"r²SCAN+rVV10": {"a_b_c_A": [5.228, 5.074, 5.074], "angles_deg": [89.9, 90.4, 90.1], "volume_per_cation_site_A3": 33.64, "by_element": {"Lu": {"coordination": 6.6, "bond_A": 2.227, "bader_charge_e": 2.22}, "Hf": {"coordination": 6.3, "bond_A": 2.123, "bader_charge_e": 2.73}, "Zr": {"coordination": 6.4, "bond_A": 2.139, "bader_charge_e": 2.69}, "O": {"coordination": 3.3, "bond_A": 2.136, "bader_charge_e": -1.36}}, "mean_anion_shifts_from_fluorite_A": {"tetragonal_along_a": 0.282, "polar_along_c": -0.11, "antipolar_along_c": -0.088}, "mean_stress_in_the_plane_GPa": -0.8}, "gap_eV": {"r²SCAN+rVV10": 4.19, "HSE06": 5.38}}}, "with the layers changing roles": {"motion": "The spacer layers turn polar as the polar ones turn into spacers. Halfway is the Pbcn structure, or the tetragonal one where the antipolar shift vanishes.", "barrier_meV_per_formula_unit": {"r²SCAN+rVV10": 50.0, "r²SCAN": 49.5, "PBEsol": 48.0, "LDA": 45.2, "HSE06": 48.0}, "polarisation_uC_per_cm2": {"r²SCAN+rVV10": 49.3, "r²SCAN": 47.5, "PBEsol": 49.8, "LDA": 51.9}, "steepest_slope_as_a_field_there_and_back_MV_per_cm": {"r²SCAN+rVV10": [11.0, 10.1], "r²SCAN": [11.0, 9.7], "PBEsol": [10.8, 9.5], "LDA": [9.9, 9.3]}, "reversed_state's_energy_meV_per_formula_unit": {"r²SCAN+rVV10": 14.0, "r²SCAN": 13.4, "PBEsol": 14.4, "LDA": 15.5}, "antipolar_shift_near_halfway_A": {"r²SCAN+rVV10": 0.03, "r²SCAN": 0.02, "PBEsol": 0.02, "LDA": 0.02}, "r²SCAN+rVV10": {"polarisation_normal_to_the_film_uC_per_cm2": 28.7, "anions'_mean_travel_against_the_cations_A": 0.539, "effective_charge_of_an_anion_over_that_travel_e": -1.96, "images": {"charge_switched_uC_per_cm2": [0.0, 5.8, 11.6, 17.4, 23.2, 29.7, 39.5, 53.4, 63.7, 71.5, 82.6, 90.9, 98.7], "energy_meV_per_formula_unit": [0.0, 5.9, 18.2, 31.1, 39.6, 42.5, 38.6, 37.7, 46.5, 50.0, 40.2, 23.0, 14.0], "largest_force_left_eV_per_A": 0.05}}, "top": {"r²SCAN+rVV10": {"a_b_c_A": [5.218, 5.083, 5.078], "angles_deg": [89.7, 90.5, 90.1], "volume_per_cation_site_A3": 33.66, "by_element": {"Lu": {"coordination": 6.6, "bond_A": 2.229, "bader_charge_e": 2.21}, "Hf": {"coordination": 6.3, "bond_A": 2.122, "bader_charge_e": 2.73}, "Zr": {"coordination": 6.5, "bond_A": 2.14, "bader_charge_e": 2.69}, "O": {"coordination": 3.3, "bond_A": 2.136, "bader_charge_e": -1.36}}, "mean_anion_shifts_from_fluorite_A": {"tetragonal_along_a": 0.283, "polar_along_c": -0.11, "antipolar_along_c": 0.102}, "mean_stress_in_the_plane_GPa": -0.9}, "gap_eV": {"r²SCAN+rVV10": 4.13, "HSE06": 5.28}}}, "across the cation planes": {"motion": "The threefold oxygens go on through a plane of cations, by the Pbcm structure. That moves charge the opposite way to the other two routes.", "barrier_meV_per_formula_unit": {"r²SCAN+rVV10": 153.3, "r²SCAN": 164.0, "PBEsol": 154.6, "LDA": 154.4, "HSE06": 181.0}, "polarisation_uC_per_cm2": {"r²SCAN+rVV10": 66.5, "r²SCAN": 67.6, "PBEsol": 66.3, "LDA": 66.3}, "steepest_slope_as_a_field_there_and_back_MV_per_cm": {"r²SCAN+rVV10": [18.1, 16.5], "r²SCAN": [18.5, 17.5], "PBEsol": [18.3, 17.1], "LDA": [19.0, 17.9]}, "reversed_state's_energy_meV_per_formula_unit": {"r²SCAN+rVV10": 3.1, "r²SCAN": 3.1, "PBEsol": 2.9, "LDA": 2.7}, "r²SCAN+rVV10": {"polarisation_normal_to_the_film_uC_per_cm2": 38.7, "anions'_mean_travel_against_the_cations_A": 0.705, "effective_charge_of_an_anion_over_that_travel_e": -2.02, "images": {"charge_switched_uC_per_cm2": [0.0, 7.3, 17.7, 30.9, 47.4, 65.8, 84.1, 100.7, 114.8, 125.5, 132.9], "energy_meV_per_formula_unit": [0.0, 8.3, 40.1, 89.5, 134.1, 153.1, 135.2, 91.0, 42.4, 11.8, 3.1], "largest_force_left_eV_per_A": 0.07}}, "top": {"r²SCAN+rVV10": {"a_b_c_A": [5.294, 5.001, 5.018], "angles_deg": [91.4, 90.3, 90.1], "volume_per_cation_site_A3": 33.2, "by_element": {"Lu": {"coordination": 5.9, "bond_A": 2.217, "bader_charge_e": 2.21}, "Hf": {"coordination": 6.1, "bond_A": 2.114, "bader_charge_e": 2.71}, "Zr": {"coordination": 6.0, "bond_A": 2.125, "bader_charge_e": 2.67}, "O": {"coordination": 3.1, "bond_A": 2.111, "bader_charge_e": -1.35}}, "mean_anion_shifts_from_fluorite_A": {"tetragonal_along_a": 0.354, "polar_along_c": 0.612, "antipolar_along_c": 0.612}, "mean_stress_in_the_plane_GPa": 1.4}, "gap_eV": {"r²SCAN+rVV10": 3.78, "HSE06": 4.82}}}}, "easiest_uniform_route": {"r²SCAN+rVV10": "by the tetragonal structure", "r²SCAN": "by the tetragonal structure or with the layers changing roles (within 2 meV)", "PBEsol": "by the tetragonal structure", "LDA": "by the tetragonal structure", "HSE06": "by the tetragonal structure or with the layers changing roles (within 2 meV)"}, "lowest_free_path_found": {"search": "PET-MAD relaxed 14 paths, towards 3 reversed states. The one that was kept, by its r²SCAN+rVV10 top, began as the route by the tetragonal structure, taken as a moving front. It has 2 high summits in PET-MAD, of which r²SCAN+rVV10 refined 1.", "barrier_meV_per_formula_unit": {"r²SCAN+rVV10": 42.7, "r²SCAN": 43.1, "PBEsol": 40.8, "LDA": 36.8, "HSE06": 41.8}, "note": "Its rows of oxygen are in step at its top, as at a saddle of uniform reversal, though a single atom can lead the motion there. That top is lower than the bands above found.", "r²SCAN+rVV10": {"barrier_eV_per_cell": 1.37, "rows_of_oxygen_at_the_top": {"under a fifth of the way": 0, "on their way": 7, "over four fifths of the way": 1}}, "top": {"r²SCAN+rVV10": {"a_b_c_A": [5.225, 5.073, 5.077], "angles_deg": [89.8, 90.4, 90.1], "volume_per_cation_site_A3": 33.64, "by_element": {"Lu": {"coordination": 6.8, "bond_A": 2.235, "bader_charge_e": 2.22}, "Hf": {"coordination": 6.4, "bond_A": 2.126, "bader_charge_e": 2.73}, "Zr": {"coordination": 6.4, "bond_A": 2.139, "bader_charge_e": 2.69}, "O": {"coordination": 3.3, "bond_A": 2.138, "bader_charge_e": -1.36}}, "mean_anion_shifts_from_fluorite_A": {"tetragonal_along_a": 0.283, "polar_along_c": -0.115, "antipolar_along_c": -0.09}, "mean_stress_in_the_plane_GPa": -0.6}, "gap_eV": {"r²SCAN+rVV10": 4.24, "HSE06": 5.42}}}, "changes": {"from": "Hf0.5Zr0.5O2 with Lu on 6.25% of the cation sites and compensating vacancies on 1.56% of the O sites, stress-free", "the barrier to uniform reversal by the tetragonal structure, in meV per formula unit": {"r²SCAN+rVV10": 2.1, "r²SCAN": 1.3, "PBEsol": 2.1, "LDA": 2.8, "HSE06": 2.5, "methods_agree_on_the_sign": "too close to tell"}, "the barrier to uniform reversal with the layers changing roles, in meV per formula unit": {"r²SCAN+rVV10": -0.1, "r²SCAN": -0.5, "PBEsol": -0.2, "LDA": 0.2, "HSE06": -0.2, "methods_agree_on_the_sign": "too close to tell"}, "the barrier to uniform reversal across the cation planes, in meV per formula unit": {"r²SCAN+rVV10": 2.3, "r²SCAN": 1.2, "PBEsol": 1.4, "LDA": 3.5, "HSE06": -0.6, "methods_agree_on_the_sign": "too close to tell"}, "the barrier on the lowest free path found, in meV per formula unit": {"r²SCAN+rVV10": 1.4, "r²SCAN": 1.1, "PBEsol": 1.5, "LDA": 1.9, "HSE06": 1.8, "methods_agree_on_the_sign": "too close to tell", "note": "The two paths differ in kind, as only one has its rows in step at its top."}, "the polarisation that reverses by the tetragonal structure, in μC/cm²": {"r²SCAN+rVV10": 0.2, "r²SCAN": 0.0, "PBEsol": 0.1, "LDA": 0.0, "methods_agree_on_the_sign": "too close to tell"}, "the polarisation that reverses across the cation planes, in μC/cm²": {"r²SCAN+rVV10": 0.0, "r²SCAN": 0.0, "PBEsol": 0.0, "LDA": 0.0, "methods_agree_on_the_sign": "too close to tell"}}, "r²SCAN+rVV10_structure_at_the_top_by_the_tetragonal_structure": {"cell_A": [[10.456, 0.046, -0.024], [-0.055, 10.147, -0.024], [-0.055, 0.046, 10.147]], "fractional_positions": {"Lu": "0.9904 0.0062 0.0255; 0.2502 0.5096 0.2817", "Hf": "0.9929 0.0057 0.5264; 0.0008 0.2544 0.7754; 0.9931 0.5019 0.5244; 0.0124 0.7510 0.2729; 0.2407 0.2450 0.5271; 0.2407 0.7408 0.5275; 0.5116 0.2419 0.2833; 0.4995 0.2514 0.7774; 0.5117 0.5113 0.0148; 0.4946 0.5026 0.5226; 0.5080 0.7422 0.2750; 0.7585 0.0055 0.7740; 0.7380 0.2462 0.0304; 0.7434 0.2432 0.5315; 0.7420 0.7556 0.0235", "Zr": "0.0130 0.2490 0.2740; 0.9939 0.5094 0.0293; 0.0041 0.7484 0.7767; 0.2540 0.0016 0.2733; 0.2529 0.9976 0.7694; 0.2356 0.2356 0.0094; 0.2559 0.5039 0.7774; 0.2435 0.7500 0.0240; 0.4938 0.0042 0.0232; 0.4907 0.0041 0.5248; 0.5027 0.7536 0.7680; 0.7623 0.0051 0.2786; 0.7581 0.5024 0.2768; 0.7578 0.5063 0.7751; 0.7457 0.7462 0.5227", "O": "0.1435 0.1235 0.1469; 0.1046 0.1119 0.3936; 0.1434 0.1123 0.6412; 0.1066 0.1249 0.8909; 0.1131 0.3725 0.1325; 0.1572 0.3574 0.3892; 0.0871 0.3589 0.6292; 0.1550 0.3643 0.8762; 0.1417 0.6270 0.1430; 0.1043 0.6194 0.4000; 0.1448 0.6114 0.6464; 0.1054 0.6178 0.8950; 0.0981 0.8681 0.1396; 0.1697 0.8588 0.3822; 0.0891 0.8603 0.6290; 0.1562 0.8630 0.8806; 0.3911 0.1559 0.1437; 0.3558 0.1349 0.4008; 0.3942 0.1298 0.6521; 0.3518 0.1226 0.8948; 0.4132 0.3899 0.3699; 0.3424 0.3813 0.6357; 0.3992 0.3754 0.9090; 0.3993 0.6127 0.1484; 0.3627 0.6438 0.4049; 0.3953 0.6255 0.6510; 0.3582 0.6283 0.9000; 0.3396 0.8957 0.1222; 0.4207 0.8980 0.3656; 0.3422 0.8814 0.6265; 0.4060 0.8848 0.8770; 0.6403 0.1149 0.1516; 0.6107 0.1129 0.4036; 0.6416 0.1213 0.6541; 0.5986 0.1338 0.9039; 0.5785 0.3649 0.1382; 0.6639 0.3580 0.3862; 0.5890 0.3653 0.6386; 0.6530 0.3811 0.8945; 0.6508 0.6173 0.1410; 0.6058 0.6099 0.3923; 0.6449 0.6167 0.6413; 0.6081 0.6313 0.8910; 0.5817 0.8545 0.1240; 0.6657 0.8531 0.3713; 0.5913 0.8640 0.6277; 0.6534 0.8801 0.8859; 0.8863 0.1448 0.1504; 0.8576 0.1356 0.4026; 0.8951 0.1342 0.6479; 0.8460 0.1441 0.8927; 0.8397 0.3936 0.1247; 0.9140 0.3921 0.3745; 0.8398 0.3877 0.6300; 0.9108 0.3958 0.8776; 0.8969 0.6377 0.1510; 0.8559 0.6314 0.4003; 0.8959 0.6323 0.6486; 0.8539 0.6367 0.9011; 0.8354 0.8909 0.1294; 0.9175 0.8916 0.3757; 0.8362 0.8953 0.6207; 0.9023 0.8887 0.8692"}}, "notes_on_the_results": {"doubts": ["The free path reaches the same state as the route by the tetragonal structure over a lower top whose rows are also in step, so that band's barrier may be only an upper bound. The rest of the free path needn't be uniform, though."]}, "run_times": ["tighter r²SCAN+rVV10 relaxations of the phases in our DFT code, 6 runs (95 atoms): 68 to 176 s each on 8 vCPUs (AMD EPYC 9755, Intel Xeon).", "one route's r²SCAN+rVV10 relaxations and elastic bands in our DFT code, with starts and steps from PET-MAD, 3 runs (95 atoms): 876 to 1,117 s each on 8 vCPUs (AMD EPYC 9755, Intel Xeon 6975P-C).", "a search for paths with PET-MAD, and its r²SCAN+rVV10 saddles in our DFT code, 2 runs (95 atoms): 1,148 to 1,398 s each on 16 vCPUs (Intel Xeon 6975P-C, Intel Xeon Platinum 8259CL).", "r²SCAN+rVV10 single points in our DFT code, with a search for lower electronic states and Bader charges (95 atoms): 2,077 s on 8 vCPUs (AMD EPYC 9755).", "the phases, bands and saddle relaxed again in r²SCAN, in our DFT code, with steps from PET-MAD (95 atoms): 1,960 s on 8 vCPUs (AMD EPYC 9755).", "tighter r²SCAN relaxations of the phases in our DFT code (95 atoms): 448 s on 8 vCPUs (AMD EPYC 9755).", "r²SCAN single points in our DFT code, with a search for lower electronic states (95 atoms): 948 s on 8 vCPUs (AMD EPYC 9755).", "the phases, bands and saddle relaxed again in PBEsol, in our DFT code, with steps from PET-MAD (95 atoms): 1,183 s on 8 vCPUs (AMD EPYC 9755).", "tighter PBEsol relaxations of the phases in our DFT code (95 atoms): 215 s on 8 vCPUs (AMD EPYC 9755).", "PBEsol single points in our DFT code, with a search for lower electronic states (95 atoms): 201 s on 8 vCPUs (AMD EPYC 9755).", "the phases, bands and saddle relaxed again in LDA, in our DFT code, with steps from PET-MAD (95 atoms): 1,580 s on 8 vCPUs (AMD EPYC 9755).", "tighter LDA relaxations of the phases in our DFT code (95 atoms): 193 s on 8 vCPUs (AMD EPYC 9755).", "LDA single points in our DFT code, with a search for lower electronic states (95 atoms): 188 s on 8 vCPUs (AMD EPYC 9755).", "HSE06 single points in our DFT code, with a search for lower electronic states (95 atoms): 77 s on one H100.", "r²SCAN+rVV10 single points in our DFT code, with a search for lower electronic states and Berry phases (95 atoms): 2,353 s on 8 vCPUs (AMD EPYC 9755).", "r²SCAN single points in our DFT code, with a search for lower electronic states and Berry phases (95 atoms): 2,233 s on 8 vCPUs (AMD EPYC 9755).", "PBEsol single points in our DFT code, with a search for lower electronic states and Berry phases (95 atoms): 636 s on 8 vCPUs (AMD EPYC 9755).", "LDA single points in our DFT code, with a search for lower electronic states and Berry phases (95 atoms): 633 s on 8 vCPUs (AMD EPYC 9755)."]}